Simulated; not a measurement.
{"formula": "MgTa2O6", "space_group": "P4_2/mnm", "property": "point defect", "of": {"defect": "W on Ta's site"}, "method": {"name": "HSE06 supercell at one k-point, with the atoms held where r²SCAN left them after a search in PBEsol, and corrected for its size", "program": "VASP 6.6.1, with our DFT code for the band gap and the permittivities, and pydefect 0.10.1 for the correction", "known_error": "Twenty donors' levels were 0.13 eV from measured ones on average, but the eight deeper than 0.1 eV were 0.3 off and the worst 1.2."}, "notes": ["Charges from +1 to −3 were calculated, in a supercell of 90 atoms whose images lie 10.3 Å apart. There, at one mean-value k-point, away from Γ, VASP relaxed 19 defect structures with PBEsol, and then, with r²SCAN, the best at each charge that the defect held. A relaxation stops, often at its first step in the second functional, once it is predicted to gain under 4 meV more in the first or 8 meV in the second, and that gain is counted. One that runs out of steps may have up to 50 meV left. The size correction (after Kumagai and Oba) uses a static permittivity of 31 to 32 by axis.", "Where W has a partly filled d or f shell, its levels are less sure, since its structures and spins are r²SCAN's, and a hybrid too can misplace such a shell.", "Only the nearest neighbours are listed, so longer bonds may be left out.", "The remaining notes are on the crystal's structure and ground state.", "A real form can lie above another if it is made at high pressure or temperature. DFT can also misrank two forms, as r²SCAN puts rutile above anatase, and hcp Co above bcc.", "In a wide-gap oxide of Ti, V, Nb, Ta, Mo or W, the gap in r²SCAN is typically 0 to 15% below the measured edge of absorption, by our tests."], "caution": "Some of these results are doubtful; see the notes after them.", "structure": {"cell": {"a": 4.724, "c": 9.191}, "sites": [["Mg", "2a", 0, 0, 0], ["Ta", "4e", 0, 0, 0.3322], ["O", "4f", 0.3106, 0.3106, 0], ["O", "8j", 0.2977, 0.2977, 0.3244]], "relaxed_in": "r²SCAN", "starting_structure": "a measured one from the Crystallography Open Database"}, "values": {"host_band_gap_eV": 4.4, "stable_charges": [1, 0, -1, -2], "transition_levels": [{"charges": "+1/0", "above_valence_band_eV": 3.09, "below_conduction_band_eV": 1.32}, {"charges": "0/-1", "above_valence_band_eV": 3.79, "below_conduction_band_eV": 0.62}, {"charges": "-1/-2", "above_valence_band_eV": 3.93, "below_conduction_band_eV": 0.47}]}, "ground_state": {"method": "r²SCAN", "program": "our DFT code", "energy_above_hull_meV_per_atom": 6, "magnetic_order": "none"}, "notes_on_the_results": {"notes": ["VASP then ran HSE06 on five of the defect's structures and on the perfect cell, with the atoms held. Those are the states that were stable in r²SCAN or might become so, and the hybrid hasn't tested any other charge. The valence-band top is the perfect cell's highest level, moved by r²SCAN's step from its k-point to the true top, and the gap of 4.4 eV is HSE06's by our DFT code. These values leave out spin–orbit coupling, which hardly changes the ground state's gap.", "As the Fermi level rises through the gap, the defect's charge goes from +1 to 0, then −1, then −2. (+1/0) lies 3.09 eV above the valence-band top and 1.32 eV below the conduction-band bottom. (0/−1) lies 3.79 eV above the valence-band top and 0.62 eV below the conduction-band bottom. (−1/−2) lies 3.93 eV above the valence-band top and 0.47 eV below the conduction-band bottom.", "Counting from the valence-band top, the study from r²SCAN's energies, in the same gap, has (+1/0) at 3.27 eV; (0/−1) at 3.76 eV; (−1/−2) at 3.90 eV.", "At a charge of +1, it has 6 O at 1.90 to 1.94 Å, where Ta had 6 O at 1.99 Å. At a charge of 0, with one unpaired electron and 84% of the atoms' spin on one W, it has 6 O at 1.92 to 2.01 Å, where Ta had 6 O at 1.99 Å. At a charge of −1, it has 6 O at 1.90 to 2.10 Å, where Ta had 6 O at 1.99 Å. At a charge of −2, with one unpaired electron and 70% of the atoms' spin on one W, it has 6 O at 1.98 to 2.13 Å, where Ta had 6 O at 1.99 Å.", "At a charge of −3, HSE06 leaves a force of 0.8 eV/Å, net of any in the perfect cell, on an atom of a localised state that misses being stable by 0.33 eV, so that state might gain up to some tenths of an eV by relaxing.", "The charge −1 is stable by only 0.07 eV, which is within this method's error, so it may not be stable at all. In such a compound of Ta, HSE06's gap may be too wide as well as too narrow, and the levels' depths err with it.", "The remaining notes are on the crystal's structure and ground state.", "The crystal lies 6 meV per atom above another structure of this formula, one built by analogy with a form of CdTa₂O₆, in space group Pbcn."]}, "run_times": {"this_property": ["Our DFT code, r²SCAN single point (18 atoms, 75 k-points): 5 s on 4 vCPUs (Intel Xeon 6975P-C).", "Our DFT code, HSE06 single point with band energies (18 atoms, 32 k-points, bands at 1 k-point): 23 s on 16 vCPUs (AMD EPYC).", "Our DFT code, r²SCAN single point with band energies (18 atoms, 108 k-points, bands at 4 k-points): 11 s on 4 vCPUs (AMD EPYC).", "Our DFT code, r²SCAN DFPT Γ-point phonons, permittivity and Born charges with their ground state (18 atoms, 75 k-points, further k-points of its own for the field's response): 22 s on 16 vCPUs (AMD EPYC).", "pydefect, finite-size charge corrections, 24 runs: 2 to 3 s each on 4 vCPUs, summing to 55 s.", "Its runs, timed or not, include those on the perfect crystal, and the semilocal search for the defect's structures."]}}